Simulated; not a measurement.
{"material": "P-3m1 Ca(OH)₂(0001) on P6₃/mmc Co(0001)", "what": "A dielectric film's permittivity, and the inverse capacitance of its ideal interface, calculated in r²SCAN+rVV10", "check_against_measurements": "The interface capacitance from this method failed its check against measurements, so it is only an ideal, abrupt interface's and shouldn't be taken for a real device's. On six measured capacitors it did worse than guessing, being about 60 m²/F too low for two of amorphous Al₂O₃, for which sapphire stood in, and from 7 too low to 9 too high for the others. The permittivities were far better than guessing, but also missed the bars that were set beforehand: the static one through a few crystals with soft modes, and the electronic one narrowly.", "cell": {"method": "Both lattices are from r²SCAN+rVV10 in VASP, and the electrode is strained to fit the film. This is the pair's smallest fit, whose faces needn't be those that would grow. The learned potential PET-MAD, with D3's dispersion, relaxed 32 placings and chose the endings and how the two lie. The potential has no spin, so it held the electrode rigid, with stand-ins for any Fe or Co. r²SCAN+rVV10 in our DFT code then relaxed the stack to 0.01 eV/Å, within any symmetry that it nearly had, and with the electrode's last 3 Å held where that potential left it. In DFT the electrode started as a ferromagnet. It wasn't searched for unstable modes, and nothing tests whether the two would react.", "film": {"bulk_lattice_lengths_A": [3.573, 3.573, 4.729], "atoms": 100, "thickness_between_outer_atoms_A": 23.2, "plane_at_the_interface_before_relaxing": "4 H"}, "electrode": {"bulk_lattice_lengths_A": [2.466, 2.466, 4.003], "atoms": 54, "thickness_between_outer_atoms_A": 10.2, "plane_at_the_interface_before_relaxing": "9 Co", "strain_in_the_plane": "−3.4% and −3.4%"}, "shortest_distance_across": "2.38 Å, from the electrode's Co to the film's H"}, "definitions": "The permittivity is along the film's normal. For a film of thickness t, 1/C per area is t/(ε ε₀) plus this one interface's inverse capacitance, and a capacitor's other interface adds its own. t counts from where the film would begin if all its atoms had the density of its middle, and each Å by which that plane is moved into the film adds 11.29/ε m²/F. A negative value only means that the film acts thinner than t. The added oxide thickness is the same quantity in Å of SiO₂. The electrode's imperfect screening is included. A small part of that, the Fermi level's rise within its bands, was worked out from its levels outside the program. Here t counts from 1.84 Å above the electrode's highest atom. Our DFT code's own output counts t from the input's dielectric_boundary, midway between the two sides, and lacks that small part, so it prints another value.", "with_relaxed_ions": {"method": "r²SCAN+rVV10, on 4×4 k-points with 0.15 eV of Gaussian smearing. A charged sheet over the film draws in 3×10¹² electrons per cm², and the values come from a straight line through the potential's change in the film. The ions relax in its field, at 0 K, with the film free along its normal and in shear but clamped in its plane. Constant forces cancel those that the first relaxation left.", "program": "Our DFT code (PAW, 500 eV)", "known_error": "The permittivity was a median of 4% from measurements at room temperature, on 39 crystals, but four of the five measured above 30 came out 18 to 110% too high. The inverse capacitance failed its check, and in trials on about 40 stacks a thicker film, a tighter relaxation or an electrode's finer k-mesh moved it by up to 0.8 m²/F, but for one that then fell into another structure.", "warnings": ["Some of these results are doubtful; see the notes after them."], "moment_of_the_cell_bohr_magnetons": 96.7, "errors_from_the_lines_bend_and_any_leak_alone": {"permittivity": 0.007, "inverse_capacitance_m2_per_F": 0.06}, "static_permittivity": 4.3, "inverse_interface_capacitance_m2_per_F": -5.0, "added_oxide_thickness_A": -1.7, "notes_on_the_results": {"warnings": ["Relaxing the ions changes the inverse capacitance by 6 m²/F. So large a step can come from a soft shift of the whole film, which depends on this cell's own bonding."]}}, "with_frozen_ions": {"method": "r²SCAN+rVV10, on 4×4 k-points with 0.15 eV of Gaussian smearing. A charged sheet over the film draws in 3×10¹² electrons per cm², and the values come from a straight line through the potential's change in the film. The ions are frozen.", "program": "Our DFT code (PAW, 500 eV)", "known_error": "The permittivity was 5% too high on average, against 36 measured crystals. This inverse capacitance wasn't compared with measurements. A k-mesh twice as fine moved it by up to 0.3 m²/F on ten electrodes. VASP repeated it within 0.5 on five of the six stacks that had a value in both codes.", "moment_of_the_cell_bohr_magnetons": 96.7, "errors_from_the_lines_bend_and_any_leak_alone": {"permittivity": 0.0009, "inverse_capacitance_m2_per_F": 0.02}, "electronic_permittivity": 2.49, "inverse_interface_capacitance_m2_per_F": 0.8, "added_oxide_thickness_A": 0.3}, "bulk_crystal": {"method": "The dielectric response of the film's bulk crystal in r²SCAN+rVV10, along the film's normal, at 0 K and in a fixed cell", "program": "our DFT code", "known_error": "Against measurements, the electronic value was 5% too high on average (41 crystals). The static one was a median of 5% off (43), but up to 60% too high where a mode is soft, and over three times too high in rutile.", "warnings": ["Some of these results are doubtful; see the notes after them."], "pressure_at_this_lattice_GPa": 0.1, "static_permittivity": 4.34, "electronic_permittivity": 2.49, "notes_on_the_results": {"warnings": ["The static dielectric tensor may be off by 0.2% because a polar mode is soft. Rerun with .accuracy('high') and without any SCF tolerance, then compare the two tensors."]}}, "structure": {"about": "As relaxed above. The first 100 atoms are the film's.", "cell_in_the_plane_A": [[7.145, 0.0], [-3.573, 6.188]], "symbols": "H O Ca O H H O Ca O H H O Ca O H H O Ca O H H O Ca O H H O Ca O H H O Ca O H H O Ca O H H O Ca O H H O Ca O H H O Ca O H H O Ca O H H O Ca O H H O Ca O H H O Ca O H H O Ca O H H O Ca O H H O Ca O H H O Ca O H H O Ca O H Co Co Co Co Co Co Co Co Co Co Co Co Co Co Co Co Co Co Co Co Co Co Co Co Co Co Co Co Co Co Co Co Co Co Co Co Co Co Co Co Co Co Co Co Co Co Co Co Co Co Co Co Co Co", "positions_A": "1.77 1.02 41.60; 1.77 1.02 40.64; -3.58 6.17 39.51; -0.01 2.05 38.36; -0.01 2.05 37.40; 1.77 1.02 36.85; 1.77 1.02 35.88; -0.01 -0.01 34.74; -0.01 2.05 33.60; -0.01 2.05 32.64; 1.77 1.02 32.09; 1.77 1.02 31.13; -0.01 -0.01 29.98; -0.01 2.05 28.84; -0.01 2.05 27.88; 1.77 1.02 27.33; 1.77 1.02 26.37; -0.01 -0.02 25.22; -0.01 2.05 24.08; 0.00 2.04 23.12; 1.77 1.02 22.63; 1.77 1.02 21.67; 7.13 -0.01 20.52; 0.04 2.02 19.32; 0.28 1.88 18.40; -0.01 4.11 41.60; -0.01 4.11 40.64; -1.80 3.08 39.51; -1.80 5.14 38.36; -1.80 5.14 37.40; -0.01 4.11 36.85; -0.01 4.11 35.88; -1.80 3.08 34.74; -1.80 5.14 33.60; -1.80 5.14 32.64; -0.01 4.11 32.09; -0.01 4.11 31.13; -1.80 3.08 29.98; -1.80 5.14 28.84; -1.80 5.14 27.88; -0.01 4.11 27.33; -0.01 4.11 26.37; -1.80 3.08 25.23; -1.80 5.14 24.08; -1.80 5.16 23.12; -0.12 4.05 22.55; -0.05 4.09 21.59; 5.35 3.08 20.32; -1.80 5.20 19.32; -1.80 5.48 18.40; 5.35 1.02 41.60; 5.35 1.02 40.64; -0.01 6.17 39.51; 3.56 2.05 38.36; 3.56 2.05 37.40; 5.35 1.02 36.85; 5.35 1.02 35.88; 3.56 -0.01 34.74; 3.56 2.05 33.60; 3.56 2.05 32.64; 5.35 1.02 32.09; 5.35 1.02 31.13; 3.56 -0.01 29.98; 3.56 2.05 28.84; 3.56 2.05 27.88; 5.35 1.02 27.33; 5.35 1.02 26.37; 3.56 -0.02 25.22; 3.56 2.05 24.08; 3.54 2.04 23.12; 5.35 1.14 22.55; 5.35 1.07 21.59; 3.56 -0.01 20.52; 3.51 2.02 19.32; 3.27 1.88 18.40; 3.56 4.11 41.60; 3.56 4.11 40.64; 1.77 3.08 39.51; 1.77 5.14 38.36; 1.77 5.14 37.40; 3.56 4.11 36.85; 3.56 4.11 35.88; 1.77 3.08 34.74; 1.77 5.14 33.60; 1.77 5.14 32.64; 3.56 4.11 32.09; 3.56 4.11 31.13; 1.77 3.08 29.98; 1.77 5.14 28.84; 1.77 5.14 27.88; 3.56 4.11 27.33; 3.56 4.11 26.37; 1.77 3.08 25.22; 1.77 5.14 24.09; 1.77 5.14 23.13; 3.66 4.05 22.55; 3.60 4.09 21.59; 1.77 3.08 20.52; 1.77 5.14 19.40; 1.77 5.14 18.44; 2.97 3.08 6.00; 1.77 2.39 8.08; 2.97 3.08 10.16; 1.77 2.39 12.17; 2.97 3.08 14.27; 1.77 2.39 16.23; 5.35 3.08 6.00; 4.16 2.39 8.08; 5.35 3.08 10.16; 4.16 2.39 12.18; 5.35 3.08 14.28; 4.16 2.39 16.25; 0.58 3.08 6.00; -0.61 2.39 8.08; 0.58 3.08 10.16; -0.61 2.39 12.18; 0.58 3.08 14.27; -0.61 2.39 16.25; 4.16 1.02 6.00; 2.97 0.33 8.08; 4.16 1.02 10.16; 2.97 0.33 12.17; 4.16 1.02 14.27; 2.96 0.33 16.23; 6.54 1.02 6.00; 5.35 0.33 8.08; 6.54 1.02 10.16; 5.35 0.33 12.18; 6.54 1.02 14.27; 5.35 0.33 16.25; 1.77 1.02 6.00; 0.58 0.33 8.08; 1.77 1.02 10.16; 0.58 0.33 12.17; 1.77 1.02 14.26; 0.58 0.33 16.23; 1.77 5.14 6.00; 0.58 4.45 8.08; 1.77 5.14 10.16; 0.58 4.46 12.18; 1.77 5.14 14.28; 0.58 4.45 16.25; 4.16 5.14 6.00; 2.97 4.45 8.08; 4.16 5.14 10.16; 2.96 4.46 12.18; 4.16 5.14 14.27; 2.97 4.45 16.25; -0.61 5.14 6.00; -1.80 4.45 8.08; -0.61 5.14 10.16; -1.80 4.45 12.18; -0.61 5.14 14.27; -1.80 4.45 16.25"}, "run_times": ["structure search with the learned potential PET-MAD and D3 (154 atoms): 426 s on 16 vCPUs (AMD EPYC).", "r²SCAN+rVV10 relaxation of the stack in our DFT code (154 atoms): 659 s on 16 vCPUs (AMD EPYC).", "r²SCAN+rVV10 gating of the stack with frozen ions in our DFT code (154 atoms): 823 s on 16 vCPUs (AMD EPYC).", "r²SCAN+rVV10 gating of the stack with relaxed ions in our DFT code (154 atoms): 1,154 s on 32 vCPUs (AMD EPYC).", "r²SCAN+rVV10 dielectric response of the bulk crystal in our DFT code (5 atoms): 19 s on 16 vCPUs (AMD EPYC)."]}